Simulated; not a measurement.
{"formula": "La4FeSb2S10", "space_group": "Pbcm", "property": "relaxed structure and ground state", "method": {"name": "PBE+U (U = 3.5 eV on Fe)", "program": "dft", "in_general": "The crystal is relaxed with density functional theory in a plane-wave PAW code, using PBE+U, with spin. That is PBE, a GGA functional, with Dudarev's U of 2.4 eV on V, 2.8 eV on Cr, 3.9 eV on Mn, 3.5 eV on Fe, 3.32 eV on Co, 6.2 eV on Ni, 4.38 eV on Mo and 6.2 eV on W. DFT starts from a learned potential's guess (PET-MAD or PET-OMat) where that lies near the starting structure, and from the starting structure too where the guess goes far. A few collinear magnetic orders are tried wherever a moment survives, and the relaxation keeps the starting symmetry unless such an order, or an order of the orbitals, lowers it. All this is at 0 K, for perfectly ordered crystals, without zero-point energy, spin–orbit coupling or long-range dispersion forces. Each U acts on the metal's d orbitals, made orthogonal to its neighbours' orbitals. The values are those that Wang et al. use (2021, Sci. Rep. 11, 15496), but we refitted V's, Cr's and Fe's to measured enthalpies, since theirs act on other orbitals and are too strong on these. With a U the d electrons can settle in several states. So where a magnetic ion's electrons have a choice of orbitals, or a magnet has little or no gap, the DFT code searches for the lowest state within the cell. Where its orbitals have less symmetry than the crystal, the atoms are free to follow.", "caveats": ["The U was chosen for oxides and halides. In our tests with r²SCAN and its own U on 17 magnetic insulators of Cr to Ni with S, Se or Te, the gaps missed the measured ones by 0.6 eV on average with that U, and by 0.7 without. Those of Cr and Mn stayed too narrow, and those of FePS₃, La₂Co₂O₃Se₂ and NiS₂ became about 1 eV too wide. It also gave gaps of about 1.5 eV to NiS, which is probably a metal (Panda et al., arXiv:1311.7443), and to FeS as it relaxed from NiS's structure, though its real form has 0.04 (quoted by Ricci and Bousquet, arXiv:1511.01327)."]}, "notes": ["The U was chosen for oxides and halides. In our tests with r²SCAN and its own U on 17 magnetic insulators of Cr to Ni with S, Se or Te, the gaps missed the measured ones by 0.6 eV on average with that U, and by 0.7 without. Those of Cr and Mn stayed too narrow, and those of FePS₃, La₂Co₂O₃Se₂ and NiS₂ became about 1 eV too wide. It also gave gaps of about 1.5 eV to NiS, which is probably a metal (Panda et al., arXiv:1311.7443), and to FeS as it relaxed from NiS's structure, though its real form has 0.04 (quoted by Ricci and Bousquet, arXiv:1511.01327)."], "caution": "Some of these results are doubtful; see the notes after them.", "structure": {"cell": {"a": 15.114, "b": 7.692, "c": 13.408}, "sites": [["La", "4c", 0.1225, 0.25, 0], ["La", "4c", 0.6264, 0.25, 0], ["La", "4d", 0.1904, 0.6213, 0.25], ["La", "4d", 0.4383, 0.3797, 0.25], ["Fe", "4c", 0.375, 0.25, 0], ["Sb", "4d", 0.0367, 0.9542, 0.25], ["Sb", "4d", 0.2847, 0.0502, 0.25], ["S", "4d", 0.1257, 0.2389, 0.25], ["S", "4d", 0.3737, 0.7609, 0.25], ["S", "8e", 0.0441, 0.5762, 0.1043], ["S", "8e", 0.2081, 0.585, 0.6049], ["S", "8e", 0.29, 0.0728, 0.6029], ["S", "8e", 0.4653, 0.087, 0.1055]], "relaxed_in": "PBE+U (U = 3.5 eV on Fe)", "starting_structure": "a measured one from the Crystallography Open Database", "before_relaxation": {"space_group": "Pbcm", "cell": {"a": 15.066, "b": 7.59, "c": 13.341}, "sites": [["La", "4c", 0.1226, 0.25, 0], ["La", "4c", 0.627, 0.25, 0], ["La", "4d", 0.1897, 0.6206, 0.25], ["La", "4d", 0.4372, 0.377, 0.25], ["Fe", "4c", 0.3756, 0.25, 0], ["Sb", "4d", 0.0354, 0.9549, 0.25], ["Sb", "4d", 0.2842, 0.0488, 0.25], ["S", "4d", 0.125, 0.2397, 0.25], ["S", "4d", 0.3734, 0.7597, 0.25], ["S", "8e", 0.0436, 0.5775, 0.1047], ["S", "8e", 0.2082, 0.5843, 0.6052], ["S", "8e", 0.2897, 0.0763, 0.6024], ["S", "8e", 0.4647, 0.0863, 0.1049]]}}, "values": {"volume_Å3_per_atom": 22.92, "density_g_per_cm3": 5.01, "band_gap_eV": 1.72, "least_direct_gap_eV": 1.77, "magnetic_order": "antiferromagnetic", "net_spin_moment_μB_per_formula_unit": 0.0, "largest_atomic_spin_moment_μB": 3.29}, "measured": ["Measured at an unlisted temperature: a = 15.066 Å, b = 7.590 Å and c = 13.341 Å (Zhao et al., Inorganic Chemistry, 2009; COD 4303798). The relaxed volume is 2.2% larger. In the measured cell, the relaxed fractional coordinates put every atom within 0.03 Å of its measured place."], "notes_on_the_results": {"notes": ["Relaxed La₄FeSb₂S₁₀: space group Pbcm, 68 atoms in the primitive cell, 22.92 Å³ per atom, 5.01 g/cm³", "Neighbours: La1 and La2 have 10 S at 3.08 to 3.35 Å. La3 and La4 have 8 S at 2.90 to 3.10 Å and 1 Sb at 3.44 to 3.46 Å. Fe has 4 S at 2.33 Å [FeS₄ tetrahedron, angles 106 to 113°]. Sb1 has 6 S (3 at 2.49 to 2.57 and 3 at 2.96 to 3.25 Å) and 1 La at 3.46 Å [2 more S at 3.50 Å]. Sb2 has 4 S (2 at 2.49, 1 at 2.60 and 1 at 2.81 Å) and 1 La at 3.44 Å [SbS₄, all to one side, with angles of 80, 83, 103 and 152°; 2 more S at 3.36 Å]. S1 has 3 Sb (1 at 2.57, 1 at 2.81 and 1 at 2.96 Å) and 3 La (1 at 3.10 and 2 at 3.35 Å). S2 has 1 Sb at 2.60 Å and 5 La at 2.97 to 3.35 Å. S3 has 1 Sb at 2.49 Å and 3 La (1 at 2.97, 1 at 3.11 and 1 at 3.18 Å). S4 has 2 Sb at 2.49 and 3.25 Å and 3 La (1 at 2.99, 1 at 3.14 and 1 at 3.21 Å). S5 and S6 have 1 Fe at 2.33 Å and 4 La at 2.90 to 3.26 Å. The shortest La–Fe distance is 3.63 Å, Sb–Sb 3.82 Å and Fe–Sb 3.93 Å.", "Formation energy: not given, since in PBE+U it is measured from an energy of Fe fitted to oxides and halides, which may not hold here. In our tests in r²SCAN+U such fitted energies put FeS₂, MoS₂, VN, WC and NiAl 0.3 to 0.6 eV per atom above their measured enthalpies.", "Energy above competing phases: not given, for the same reason.", "Magnetism: antiferromagnetic, with no net moment. Spins are opposed in all of the Fe–Fe pairs at 5.39 Å and in all at 6.70 Å. The spins form alternating (011) layers, 3.3 Å apart. The moments within atomic spheres, whose radii are about 0.4 of each atom's shortest bond and so grow with it, are Fe ±3.29, S6 ±0.03 μB.", "This is the lowest state found from 16 collinear starts. On the structure relaxed from parallel spins, rougher runs with fewer k-points give the states these energies in meV per Fe, by the share of Fe–Fe pairs that are opposed: this order (all at 5.39 Å, all at 6.70 Å and all at 11.97 Å), −8.8; all at 5.39 Å, all at 6.70 Å and none at 11.97 Å, −8.8; all at 5.39 Å, half at 6.70 Å and none at 11.97 Å, −8.3; all at 5.39 Å, half at 6.70 Å and all at 11.97 Å, −8.0; parallel, 0. With the full k-points, and relaxed only where that promised a gain, this state lies 9.1 meV per Fe below parallel spins. Relaxing this order promised next to no gain, so its structure is the one to which the parallel start relaxed. The list leaves out further states, from −7.1 up.", "Occupations of the d shells' natural orbitals, out of 1 for each spin, with U = 3.5 eV on Fe: Fe, majority 0.99 × 3, 0.98 × 2 and minority 0.96, 0.15, 0.14, 0.12, 0.09.", "These electrons may settle in several states, and this is the lowest that a search found in this cell.", "Band gap (PBE+U): 1.72 eV, indirect, from the zone-boundary point k = (0, 0, 0.5) to Γ. At their nearest, the two edges' k-points lie 0.23 Å⁻¹ apart. The least direct gap is 1.77 eV, at a point near k = (0, 0, 0.17). Here k is in the reciprocal axes of the conventional cell."], "on_the_method": {"caveats": ["Formation energy: not given, since in PBE+U it is measured from an energy of Fe fitted to oxides and halides, which may not hold here. In our tests in r²SCAN+U such fitted energies put FeS₂, MoS₂, VN, WC and NiAl 0.3 to 0.6 eV per atom above their measured enthalpies."]}}, "run_times": {"this_calculation": ["The learned potential PET-OMat, first guess at the structure, which DFT may not use (68 atoms): 11 s on 4 vCPUs (AMD EPYC).", "PBE+U single point, 20 runs (spin-polarised): from 23 s (68 atoms, 6 k-points, light settings) to 4.5 min (68 atoms, 12 k-points) on 16 vCPUs, summing to 26 min.", "PBE+U single point, 6 runs (68 atoms, 4 k-points, light settings): from 30 s to 94 s (spin-polarised) on 4 vCPUs (AMD EPYC), summing to 6.8 min.", "PBE+U search for the lowest filling of the orbitals (68 atoms, 2 k-points, spin-polarised, light settings): 7.8 min on 16 vCPUs (AMD EPYC).", "PBE+U search for the lowest filling of the orbitals (68 atoms, 2 k-points, spin-polarised, light settings): 77 s on 4 vCPUs (AMD EPYC).", "PBE+U relaxation (68 atoms, 12 k-points, spin-polarised, 7 steps): 3.7 min on 16 vCPUs (AMD EPYC).", "PBE+U single point with band energies, 3 runs (68 atoms, 45 k-points, spin-polarised): from 7.7 min (bands at 8 k-points) to 9.1 min (bands at 14 k-points) on 16 vCPUs (Intel Xeon), summing to 26 min.", "Together these used 17 vCPU-hours."]}}